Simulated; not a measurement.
{"formula": "YFe2As2", "space_group": "I4/mmm", "property": "orbital make-up of the electronic states", "method": {"name": "r²SCAN, with Löwdin's projections of the states", "program": "our DFT code", "known_error": "In our tests on 61 crystals, our DFT code and VASP agreed within 0.05 eV on a centre and 1 point on a share nine times in ten, but another choice of orbitals often changes a share by 10 to 60% of itself, and typically moves a centre by 0.1 eV, or by 0.3 for an early metal's d and 0.7 for a metal's p."}, "notes": ["Our DFT code projects the states on free atoms' orbitals, made orthogonal by Löwdin's method, and our own script averages over energy, so counts and shares are approximate.", "A shell's centre is the mean energy of the middle 80% of its filled states, over all its element's atoms, and its marks are the means around their 10% and 90% points. Its count includes its share of the bonds, so a formally empty shell has one too.", "Energies are from the Fermi level, and states are counted down to −12 eV, or −17 for Y 4d, As 4s and As 4p. A shell may have gaps between its marks, so its centre is a mean and needn't be a level. Weight in a distant band can pull a mark far out, and the centre too.", "Densities of states are of both spins, and are converged to about 5%, except beside narrow peaks and in dips. Those at the Fermi level are averaged over about 0.1 eV, so beside a steep edge they take in its tail.", "The rest of the states lies in shells that aren't named, such as most elements' outer s, or in no orbital, as between the atoms. Most metals' empty p shells aren't projected on, so their neighbours' counts and shares take in part of that weight.", "The d shell of Y is wide enough to take in part of the neighbours' states, so its weight in the filled states and at the Fermi level can be too high.", "The remaining notes are on the crystal's structure and ground state.", "r²SCAN puts the magnetic metals Cr, Fe and Co too low in energy beside many of their compounds, so one that has been made can seem unstable, most of all where that element is among its competing phases.", "In square sheets of Fe in tetrahedra, r²SCAN gives moments that are too large, and often a gap. Real crystals with such sheets are mostly metals, with smaller moments or, as in FeSe and LiFeAs, no magnetic order.", "r²SCAN can give a metal moments that are too large, or that the real one lacks, and can choose the wrong order."], "caution": "The crystal's structure or ground state is in some doubt; see the notes after the results.", "structure": {"cell": {"a": 3.767, "c": 12.371}, "sites": [["Y", "2a", 0, 0, 0], ["Fe", "4d", 0, 0.5, 0.25], ["As", "4e", 0, 0, 0.3775]], "relaxed_in": "r²SCAN", "starting_structure": "a calculated one from the Alexandria database"}, "values": {"filled_shells": {"Y 4d": {"electrons_per_atom": 2.1, "centre_eV": null, "lower_mark_eV": null, "upper_mark_eV": -0.5}, "Fe 3d": {"electrons_per_atom": 6.7, "centre_eV": -3.13, "lower_mark_eV": -5.1, "upper_mark_eV": -1.0}, "As 4s": {"electrons_per_atom": 1.6, "centre_eV": -11.92, "lower_mark_eV": -12.9, "upper_mark_eV": -7.3}, "As 4p": {"electrons_per_atom": 4.0, "centre_eV": -4.02, "lower_mark_eV": -6.1, "upper_mark_eV": -1.3}}, "states_at_the_fermi_level_per_eV_per_atom": 0.3, "mean_states_per_eV_per_atom_in_ranges_from_the_fermi_level": {"−1.5 to 0 eV": 0.62, "−0.3 to 0 eV": 0.42, "0 to 0.3 eV": 0.4, "0 to 1.5 eV": 0.82}, "shares_at_the_fermi_level_percent": {"Fe 3d": 50, "Y 4d": 27, "As 4p": 14, "As 4s": 2, "the rest": 7}, "states_at_the_fermi_level_per_eV_per_atom_of_its_element": {"Y 4d": 0.41, "Fe 3d": 0.38, "As 4s": 0.012, "As 4p": 0.1}}, "ground_state": {"method": "r²SCAN", "program": "our DFT code", "energy_above_hull_meV_per_atom": 154, "magnetic_order": "antiferromagnetic"}, "notes_on_the_results": {"notes": ["Part of Y 4d lies far down, among the s bands, which pull its lower mark down to −9.7 eV, and can pull its centre too, which comes out at −3.17 eV, so neither is given as a value.", "Within 1.5 eV of the Fermi level the density of states, per eV and atom and averaged over about 0.1 eV, is highest (1.28) at +1.10 eV. Within 1.5 eV of the Fermi level it is lowest (0.30) at +0.05 eV.", "The remaining notes are on the crystal's structure and ground state.", "The crystal's relaxation moved far from the starting structure.", "In its magnetic order, a distortion strains the crystal by up to 0.6% and shifts atoms by up to 0.09 Å, which is averaged out in the structure that is given."]}, "run_times": {"this_property": ["Our DFT code, r²SCAN single point with density of states (20 atoms, 8×8×8 k-mesh, 14×14×14 k-mesh for the density of states, spin-polarised): 2.5 min on 16 vCPUs (AMD EPYC)."]}}